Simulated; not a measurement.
{"formula": "Ta3Nb4Au", "space_group": "Pmmm", "property": "electric field gradients and quadrupole couplings", "method": {"name": "r²SCAN", "program": "dft", "known_error": "These runs use's own PAW data, which differ from the ground state's."}, "notes": ["The gradients are for atoms at rest. Vzz is the tensor's principal value of largest size. A coupling is the size of eQVzz/h, for the isotope's tabulated quadrupole moment Q (Stone, IAEA, INDC(NDS)-0833, 2021). A site's number counts its element's sites in the structure's order.", "Spin–orbit coupling is left out, which can move the gradients at and beside Ta and Au. In our tests it moved some heavy elements' by next to nothing, and Bi's in Bi₂Se₃ by over half."], "structure": {"cell": {"a": 3.363, "b": 4.7, "c": 9.05}, "sites": [["Ta", "1a", 0, 0, 0], ["Ta", "2r", 0, 0.5, 0.2523], ["Nb", "1f", 0.5, 0.5, 0], ["Nb", "1h", 0.5, 0.5, 0.5], ["Nb", "2s", 0.5, 0, 0.2475], ["Au", "1c", 0, 0, 0.5]], "relaxed_in": "r²SCAN", "starting_structure": "a calculated one from the Alexandria database"}, "values": {"sites": {"Ta1": {"Vzz_1e21_V_per_m2": 2.49, "asymmetry": 0.25, "isotope": "181Ta", "quadrupole_coupling_size_MHz": 191, "highest_NQR_line_MHz": 40.7}, "Ta2": {"Vzz_1e21_V_per_m2": -11.8, "asymmetry": 0.72, "isotope": "181Ta", "quadrupole_coupling_size_MHz": 907, "highest_NQR_line_MHz": 184}, "Nb1": {"Vzz_1e21_V_per_m2": -2.03, "asymmetry": 0.55, "isotope": "93Nb", "quadrupole_coupling_size_MHz": 15.7, "highest_NQR_line_MHz": 2.55}, "Nb2": {"Vzz_1e21_V_per_m2": 4.48, "asymmetry": 0.42, "isotope": "93Nb", "quadrupole_coupling_size_MHz": 34.7, "highest_NQR_line_MHz": 5.7}, "Nb3": {"Vzz_1e21_V_per_m2": 2.28, "asymmetry": 0.18, "isotope": "93Nb", "quadrupole_coupling_size_MHz": 17.6, "highest_NQR_line_MHz": 2.93}, "Au": {"Vzz_1e21_V_per_m2": 15.9, "asymmetry": 0.49, "Vzz_axis": "along a", "isotope": "197Au", "quadrupole_coupling_size_MHz": 211, "highest_NQR_line_MHz": 110}}}, "ground_state": {"method": "r²SCAN", "program": "dft", "energy_above_hull_meV_per_atom": 52, "magnetic_order": "none"}, "notes_on_the_results": {"notes": ["By Löwdin's projections in the DFT code, Au's d orbitals hold 9.43 electrons, and dxy + dx²−y² − (dxz + dyz)/2 − dz² is −0.04, with z along the axis of Vzz. These counts move charge from anions to cations, so they compare only between sites with like neighbours, and to about 0.03 electron. A positive imbalance makes Vzz more positive, but uneven p orbitals, which aren't counted, often outweigh it.", "The gradient at Au is less sure than the known error says. Those of linear gold(I) were 11 to 38% too small, and those of square-planar gold(III) up to 1.9 mm/s off, most of all where the measured one is near zero.", "At Ta1, Ta2, Nb1, Nb2 and Nb3, a coarser mesh of k-points may change the gradient by up to a quarter, or by 0.04 × 10²¹ V/m² where it is small."]}, "run_times": {"this_property": ["r²SCAN single point with electric field gradients (8 atoms, 2,856 k-points): 64 s on 4 vCPUs (AMD EPYC).", "r²SCAN single point with electric field gradients on a coarser k-mesh as a check (8 atoms, 1,300 k-points): 2.8 min on 4 vCPUs (Intel Xeon).", "r²SCAN single point (8 atoms, 616 k-points): 34 s on 4 vCPUs (AMD EPYC).", "Together these used 18 vCPU-minutes."]}}